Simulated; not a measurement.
{"formula": "Zr3Ta", "space_group": "Pmmn", "property": "relaxed structure and formation energy", "method": {"name": "r²SCAN", "program": "dft", "known_error": "On alloys and other crystals with few anions or none in our tests, it missed measured formation enthalpies by 0.05 eV per atom and volumes by 1.5% on average. Its competing phases and elements may have used any of our builds. Put on one zero, their energies agreed within 0.13 meV per atom in nine of ten, but about one magnetic run in fifty ended in another state."}, "notes": ["A learned potential took the relaxation's first steps, and DFT finished it. No distortion of lower symmetry was looked for, except any that an order of spins or orbitals brings, so the crystal may be unstable against one.", "The values with spin–orbit coupling rest on a further run, with no atom moved. All the others leave it out.", "The hull is built from a list of measured and predicted phases of these elements, in the same method. Most of those were relaxed by a learned potential and then loosely by DFT, which in a few left the potential's cell as it was.", "In our tests the cohesive energies of 22 transition metals missed by 0.4 eV per atom on average, and a compound carries its elements' errors in proportion.", "The states at the Fermi level are averaged over about 0.1 eV.", "A label such as Zr1 counts that element's sites, in the structure's order.", "The formation energy is relative to ω-Zr (lower in r²SCAN than its usual form) and bcc Ta."], "values": {"formation_energy_eV_per_atom": 0.123, "energy_above_hull_meV_per_atom": 126, "cohesive_energy_eV_per_atom": 6.13, "band_gap_eV": 0.0, "states_at_fermi_level_per_eV_per_atom": 0.86, "unenhanced_sommerfeld_coefficient_mJ_per_K2_per_mol_of_atoms": 2.03, "density_g_per_cm3": 8.67, "volume_Å3_per_atom": 21.78, "magnetic_order": "none", "formation_energy_with_spin_orbit_eV_per_atom": 0.122, "band_gap_with_spin_orbit_eV": 0.0, "states_at_fermi_level_with_spin_orbit_per_eV_per_atom": 0.88, "dimensions_of_bonding": 3, "is_polar": false, "nearest_neighbours_Å": {"Zr–Zr": 2.98, "Zr–Ta": 3.0}, "neighbours": {"Zr1": "8 Zr (2 at 2.98, 4 at 3.04 and 2 at 3.24 Å) and 4 Ta (2 at 3.07 and 2 at 3.60 Å)", "Zr2": "10 Zr at 2.98 to 3.79 Å and 4 Ta (2 at 3.00, 1 at 3.09 and 1 at 3.17 Å)", "Ta": "12 Zr (10 at 3.00 to 3.17 and 2 at 3.60 Å)"}, "lowest_mixture_of_other_formulas": [{"formula": "Zr", "share_of_atoms": 0.75}, {"formula": "Ta", "space_group": "P-42_1m", "share_of_atoms": 0.25, "formation_energy_eV_per_atom": -0.01, "lies_below_the_elements_reference": true, "structure_is_from": "the Materials Project"}], "energy_above_that_mixture_meV_per_atom": 126}, "structure": {"origin_choice": 2, "cell": {"a": 4.747, "b": 7.192, "c": 5.103}, "sites": [["Zr", "2a", 0.25, 0.25, 0.1802], ["Zr", "4e", 0.25, 0.0023, 0.7111], ["Ta", "2b", 0.25, 0.75, 0.2022]], "relaxed_in": "r²SCAN", "before_relaxation": {"source": "a calculated one from the Open Quantum Materials Database", "space_group": "Pmmn", "origin_choice": 2, "cell": {"a": 4.81, "b": 7.078, "c": 5.105}, "sites": [["Zr", "2a", 0.25, 0.25, 0.1824], ["Zr", "4e", 0.25, 0.0014, 0.7092], ["Ta", "2b", 0.25, 0.75, 0.2029]]}}, "notes_on_the_results": {"notes": ["Another structure of this formula, one from the Materials Project in space group P6_3/mmc, lies 46 meV per atom above the crystal.", "No lower state came from starting with parallel or opposed spins."]}, "run_times": {"relaxation_and_ground_state": ["The learned potential PET-MAD, first guess at the structure, which DFT may not use (8 atoms): 10 s on 4 vCPUs (AMD EPYC).", "r²SCAN single point, 9 runs (8 atoms): from 10 s (200 k-points, light settings) to 33 s (200 k-points, spin-polarised, light settings) on 4 vCPUs (Intel Xeon), summing to 3.2 min.", "r²SCAN single point, 4 runs (16 atoms, 96 k-points, spin-polarised, light settings): 17 to 29 s each on 16 vCPUs (Intel Xeon), summing to 95 s.", "r²SCAN relaxation, 2 runs (8 atoms): 15 s (216 k-points, 9 steps) and 20 s (490 k-points, 5 steps) on 16 vCPUs (Intel Xeon).", "r²SCAN single point with band energies (8 atoms, 240 k-points, bands at 246 k-points): 9 s on 16 vCPUs (Intel Xeon).", "r²SCAN single point with density of states (8 atoms, 96 k-points, 768-point k-mesh for the density of states): 20 s on 4 vCPUs (Intel Xeon).", "r²SCAN+SOC single point with density of states (8 atoms, 96 k-points, 768-point k-mesh for the density of states): 17 s on 16 vCPUs (AMD EPYC).", "Together these used 56 vCPU-minutes."]}}